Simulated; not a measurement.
{"formula": "RbEuAsS3", "space_group": "P2_1/c", "property": "refractive index and optical absorption", "method": {"name": "r²SCAN+rVV10 by independent particles, moved to HSE06's gap, without excitons, local fields, phonons or spin–orbit coupling", "program": "dft", "known_error": "We have no test on magnets, and in our tests on 54 other crystals with direct gaps over 1.2 eV, it missed the refractive index measured below the gap by 3% on average."}, "notes": ["The onsets share the error of HSE06's gap. In our tests on three rock-salt chalcogenides of divalent europium, HSE06's gap was 1 to 1.5 eV narrower than the measured one, and we have no test on its other compounds.", "Coordinates of k are in the reciprocal axes of the conventional cell.", "The remaining notes are on the crystal's structure and ground state.", "r²SCAN can make the volume of a compound of divalent Eu 5% too small.", "r²SCAN puts europium's filled 4f states too high, so the real gap may be much wider than r²SCAN's.", "r²SCAN+rVV10 can choose the wrong magnetic order, or give one to a crystal that really has none."], "caution": "The crystal's structure or ground state is in some doubt; see the notes after the results.", "structure": {"cell": {"a": 9.066, "b": 8.265, "c": 8.678, "beta": 105.01}, "sites": [["Rb", "4e", 0.0928, 0.0725, 0.2245], ["Eu", "4e", 0.4352, 0.7175, 0.467], ["As", "4e", 0.2742, 0.0499, 0.6455], ["S", "4e", 0.166, 0.6907, 0.072], ["S", "4e", 0.2521, 0.0859, 0.8946], ["S", "4e", 0.4708, 0.0181, 0.2821]], "relaxed_in": "r²SCAN+rVV10", "starting_structure": "a measured one from the Crystallography Open Database"}, "values": {"refractive_index_at_long_wavelengths": 2.27, "electronic_permittivity": 5.16, "refractive_index_at_589_nm": 2.76, "refractive_index_at_589_nm_by_polarisation": {"nearly perpendicular to the bc plane": 2.5, "at 7° from c": 2.82, "along b": 2.93}, "birefringence_at_long_wavelengths": 0.055, "birefringence_at_589_nm": 0.433, "abbe_number": null, "onset_of_direct_absorption_at_1_per_μm_eV": 2.09, "onset_above_band_gap_eV": 0.02, "onset_of_direct_absorption_at_10_per_μm_eV": 2.23, "direct_absorption_at_589_nm_per_μm": 2.0, "efficiency_of_an_ideal_solar_cell_0.5_μm_thick_by_direct_absorption_percent": 20.6}, "ground_state": {"method": "r²SCAN+rVV10", "program": "dft", "energy_above_hull_meV_per_atom": 12, "magnetic_order": "ferromagnetic", "kind_of_order_is_decided_in_this_method": false}, "notes_on_the_results": {"notes": ["Every transition is moved up by 1.61 eV, which makes the least direct gap 2.08 eV, as in HSE06. That is also its band gap, to within 0.02 eV.", "The transition across r²SCAN+rVV10's least direct gap, at a point near k = (0.36, 0.18, 0.15), is weak: its Kane energy 2|p|²/m is 0.02 eV, as a mean over polarisations. That is summed over the 3 transitions within about 0.03 eV of the lowest. No transition at that point up to 3.0 eV higher has a mean Kane energy of 1 eV.", "The polarisations' onsets lie close together: their spread, from where one reaches 1 per μm to where all do, is 0.06 eV.", "Up to 9 eV, the mean ε₂, smoothed, has peaks of 2.3 at 2.3 eV and 2.3 at 4.7 eV.", "Light of 589 nm lies above the direct gap, so the index there is the real part of a complex one, which we haven't tested and which can change fast with the wavelength. The mean index doesn't rise from 656 nm to 486, where it is 2.48 and 2.41, so it has no Abbe number.", "Sunlight (AM1.5G) offers 13.2 mA/cm² above the band gap of 2.06 eV, of which a film 500 nm thick on a mirror, with no reflection at its front, absorbs 12.7. With only the radiative loss of a perfect absorber with that gap, a film's efficiency would be 20.6%. That is as uncertain as the absorption near the edge.", "The shift exceeds the gap that it corrects, so the strength of the absorption near the edge is uncertain. Where that absorption is strong, the index is uncertain too, even at long wavelengths. In a magnet one shift for all transitions is crude, and those within an ion's own shell, which colour many such crystals, are missing. Local fields, which are strong in a molecule or a molecular ion, would lower the index most along its bonds, and can halve the birefringence. r²SCAN+rVV10 misplaces the f levels of Eu, so the transitions from or to them are unreliable.", "The remaining notes are on the crystal's structure and ground state.", "The magnetic order is undecided, since the lowest states are too close to rank with confidence."]}, "run_times": {"this_property": ["HSE06 single point with band energies (24 atoms, 18 k-points, bands at 8 k-points, spin-polarised): 85 s on 32 vCPUs (AMD EPYC).", "r²SCAN+rVV10 single point with independent-particle optics, 2 runs (24 atoms, 72 k-points, spin-polarised): 2.0 min (1 k-point for the optics, 79 empty bands) and 42 min (161 empty bands) on 16 vCPUs (AMD EPYC).", "Together these used 12 vCPU-hours."]}}